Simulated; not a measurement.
{"material": "amorphous In₄₂Zn₃₅Ga₂₃ oxide", "family": "amorphous oxide semiconductors", "design": {"base": "In", "second": "Zn", "second_percent": 35, "third": "Ga", "third_percent": 23, "fourth": null, "fourth_percent": 0}, "nominal_atomic_percent": {"Ga": 9.89, "In": 18.06, "O": 56.99, "Zn": 15.05}, "method": "One cell of this glass, which learned potentials quenched from the melt and DFT then relaxed. One cell's values scatter about the glass's. Springs kept the hot anions from pairing. So fast a quench leaves more disorder than a real glass has, and the composition may really crystallise or unmix. VASP then calculated the cells in r²SCAN+rVV10 at one k-point, without spin. A cell counts as relaxed if no force is over 0.15 eV/Å. A learned potential proposes how the ions follow a strain or a field, and directions in which it slides are pinned. That can leave one cell's modulus a fifth too high. The moduli are Voigt's averages, an upper bound. Neighbours are counted within 1.32 times the cation's usual distance to its three nearest anions, and their means are over the cations. The mean bond length averages each kind of bond's median. The formation energy is from the elements' crystals and molecules, whose runs had their own cutoff and k-meshes, with no correction. The electrons' responses are plain r²SCAN's. ε∞ is from our DFT code, by perturbation theory on a 3×3×3 mesh, with the cells as VASP had relaxed them. The ions' part of κ is VASP's, with Born charges from a finite field at one k-point. The spectrum is VASP's, of independent electrons on a 3×3×3 mesh, with the empty bands raised by HSE06's shift. Tauc's line is fitted where α is 30,000 to 200,000 per cm, and no gap is given where it ends well below the cells' lowest transitions. The index is at 633 nm, from our DFT code's ε∞, with that spectrum's dispersion.", "check_against_measurements": {"summary": "Against measurements on dense films and bulk glasses of oxides and oxynitrides, this method's mean error, and its root-mean-square error in a change, were: density 1% low and 5% (45 cases); Young's modulus 18% low and 21% (29 cases); index 1% high and 3% (34 cases); dielectric constant κ 3% low and 37% (76 cases); Tauc gap 13% low and 23% (31 cases, and 1 with no value). Over amorphous materials of all sorts, they were 1% high and 2% for 50 bond lengths, and 1% high and 13% for 53 coordination numbers. No formation energy or thermal conductivity was compared. Those cases had ε∞ from VASP's finite field at one k-point, so the index and κ with our DFT code's ε∞ haven't been compared with measurements.", "properties": {"density": {"bar": "met", "least_change_taken_as_resolved": "12%"}, "Young's modulus": {"bar": "missed, with an error in a change of 21% (23% among films), against a bar of 11% and 64% for predicting no change", "least_change_taken_as_resolved": "26%"}, "refractive index": {"bar": "missed, with an error in a change of 4.1% among films, against a bar of 3.5% and 19% for predicting no change", "least_change_taken_as_resolved": "7%"}, "dielectric constant κ": {"bar": "missed, with an error in a change of 37% (45% among films), against a bar of 15% and 90% for predicting no change", "least_change_taken_as_resolved": "57%"}, "mean bond length": {"bar": "missed, with an error in a change of 2.7% among films, against a bar of 2% and 22% for predicting no change", "least_change_taken_as_resolved": "4%"}, "mean coordination number": {"bar": "missed, with an error in a change of 13% (15% among films), against a bar of 10% and 69% for predicting no change", "least_change_taken_as_resolved": "17%"}}}, "atoms_in_the_cell": {"Ga": 10, "In": 18, "O": 57, "Zn": 15}, "density_g_per_cm3": 6.245, "youngs_modulus_gpa": 109.378, "mean_coordination": 4.86, "mean_bond_length_angstrom": 2.058, "formation_energy_ev_per_atom": -1.776, "static_dielectric_constant": 13.837, "refractive_index": 2.15, "bulk_modulus_gpa": 107.166, "shear_modulus_gpa": 41.123, "electronic_dielectric_constant": 4.337, "hse06_gap_between_levels_at_gamma_ev": 2.155, "failures": [], "structure_from_the_learned_potential": {"cubic_cell_side_angstrom": 10.767, "positions_angstrom": {"Ga": [[9.643, 8.522, 0.846], [2.131, 9.526, 4.666], [5.491, 2.893, 3.853], [3.973, 4.732, 5.963], [0.098, 6.247, 9.662], [9.413, 2.391, 1.587], [6.635, 10.118, 0.109], [4.441, 7.741, 6.642], [3.704, 7.551, 3.329], [1.573, 6.652, 5.189]], "In": [[3.387, 8.439, 10.47], [6.174, 0.88, 7.975], [5.747, 4.157, 8.534], [8.907, 3.359, 9.125], [7.809, 2.418, 5.653], [10.668, 1.106, 7.082], [0.779, 0.491, 10.056], [6.757, 5.934, 4.668], [7.728, 9.206, 6.21], [7.415, 0.025, 2.937], [6.447, 7.763, 2.065], [9.655, 7.558, 4.049], [8.584, 5.289, 1.151], [8.833, 6.196, 7.407], [2.586, 1.822, 4.979], [6.626, 7.039, 9.613], [1.581, 6.535, 1.595], [4.549, 5.109, 0.654]], "O": [[7.12, 1.971, 3.622], [9.497, 3.982, 2.537], [5.007, 3.21, 10.266], [3.041, 9.265, 3.041], [1.485, 7.275, 10.437], [5.576, 8.614, 10.675], [8.717, 9.521, 4.289], [5.22, 6.071, 6.377], [10.692, 7.837, 2.212], [2.681, 10.319, 10.572], [9.67, 4.259, 7.298], [3.811, 3.718, 4.477], [6.857, 0.509, 6.059], [2.289, 6.302, 3.498], [1.409, 2.917, 3.558], [5.922, 0.637, 1.181], [3.175, 1.546, 1.751], [2.435, 4.623, 1.06], [4.253, 0.753, 8.571], [9.287, 0.748, 2.375], [3.424, 8.133, 8.197], [10.035, 1.637, 8.944], [10.677, 5.809, 4.844], [8.06, 6.564, 2.965], [6.507, 3.974, 5.14], [7.36, 10.739, 9.368], [8.072, 3.069, 0.411], [4.691, 5.93, 9.376], [4.311, 3.471, 7.255], [7.804, 8.049, 8.238], [7.22, 2.688, 7.84], [5.785, 9.54, 3.245], [0.313, 2.0, 0.848], [9.737, 1.811, 5.372], [10.162, 9.713, 10.362], [3.123, 10.584, 5.884], [3.219, 7.866, 5.265], [1.566, 2.465, 6.712], [1.471, 4.97, 8.967], [4.502, 1.261, 4.152], [10.169, 4.624, 10.443], [5.648, 9.055, 6.396], [8.17, 7.111, 5.662], [9.235, 6.973, 10.677], [5.312, 6.715, 3.465], [2.113, 2.153, 9.689], [5.198, 3.69, 2.18], [7.516, 5.25, 8.812], [1.158, 0.265, 4.05], [10.629, 7.062, 7.994], [9.461, 9.993, 7.088], [3.736, 7.116, 1.337], [2.34, 5.525, 6.475], [6.572, 6.037, 0.726], [0.696, 8.381, 5.303], [7.87, 9.184, 1.266], [1.157, 10.384, 7.999]], "Zn": [[4.247, 0.051, 2.474], [3.063, 10.153, 7.838], [0.032, 4.151, 3.923], [3.677, 1.377, 10.614], [1.218, 3.632, 10.563], [3.022, 2.359, 8.076], [9.994, 0.284, 4.163], [3.041, 3.461, 2.523], [0.283, 8.788, 7.279], [5.099, 10.465, 5.155], [1.322, 1.277, 2.331], [2.861, 6.183, 8.562], [0.839, 4.304, 7.214], [6.239, 2.568, 0.899], [8.908, 9.628, 8.932]]}}, "structure_relaxed_by_dft": {"cubic_cell_side_angstrom": 10.738, "positions_angstrom": {"Ga": [[9.612, 8.508, 0.85], [2.126, 9.495, 4.661], [5.488, 2.893, 3.819], [3.971, 4.717, 5.94], [0.097, 6.232, 9.638], [9.374, 2.372, 1.59], [6.605, 10.094, 0.092], [4.437, 7.721, 6.644], [3.689, 7.523, 3.325], [1.555, 6.619, 5.191]], "In": [[3.365, 8.423, 10.442], [6.152, 0.878, 7.938], [5.736, 4.152, 8.486], [8.88, 3.345, 9.1], [7.8, 2.417, 5.633], [10.654, 1.109, 7.044], [0.787, 0.495, 10.034], [6.748, 5.918, 4.645], [7.711, 9.19, 6.199], [7.382, 0.016, 2.928], [6.409, 7.733, 2.045], [9.627, 7.536, 4.046], [8.553, 5.27, 1.152], [8.821, 6.177, 7.371], [2.59, 1.817, 4.957], [6.62, 7.027, 9.576], [1.566, 6.506, 1.592], [4.535, 5.093, 0.635]], "O": [[7.126, 1.975, 3.588], [9.452, 3.966, 2.549], [4.988, 3.2, 10.216], [3.019, 9.236, 3.019], [1.474, 7.271, 10.413], [5.547, 8.587, 10.635], [8.684, 9.497, 4.273], [5.224, 6.051, 6.372], [10.662, 7.803, 2.212], [2.669, 10.301, 10.603], [9.643, 4.237, 7.274], [3.802, 3.72, 4.441], [6.854, 0.514, 6.026], [2.267, 6.271, 3.496], [1.389, 2.91, 3.568], [5.879, 0.629, 1.181], [3.167, 1.577, 1.77], [2.425, 4.616, 1.054], [4.249, 0.741, 8.576], [9.26, 0.713, 2.353], [3.403, 8.112, 8.191], [10.017, 1.633, 8.908], [10.62, 5.782, 4.865], [8.036, 6.549, 2.948], [6.492, 3.964, 5.128], [7.347, 10.728, 9.334], [8.044, 3.053, 0.401], [4.681, 5.915, 9.333], [4.316, 3.425, 7.206], [7.8, 8.04, 8.207], [7.206, 2.681, 7.809], [5.757, 9.496, 3.256], [0.307, 1.995, 0.846], [9.734, 1.848, 5.333], [10.144, 9.7, 10.342], [3.127, 10.565, 5.867], [3.213, 7.844, 5.259], [1.576, 2.46, 6.687], [1.467, 4.945, 8.953], [4.506, 1.261, 4.134], [10.135, 4.611, 10.429], [5.636, 9.048, 6.417], [8.144, 7.102, 5.642], [9.194, 6.961, 10.639], [5.292, 6.677, 3.454], [2.111, 2.145, 9.672], [5.211, 3.708, 2.155], [7.504, 5.238, 8.782], [1.155, 0.265, 4.049], [10.616, 7.037, 7.957], [9.452, 9.982, 7.055], [3.727, 7.09, 1.329], [2.343, 5.506, 6.478], [6.552, 6.019, 0.711], [0.682, 8.354, 5.292], [7.836, 9.162, 1.262], [1.168, 10.364, 7.985]], "Zn": [[4.214, 0.048, 2.459], [3.071, 10.128, 7.81], [10.721, 4.092, 3.98], [3.684, 1.386, 10.604], [1.207, 3.613, 10.546], [3.019, 2.351, 8.065], [9.966, 0.283, 4.148], [3.012, 3.483, 2.536], [0.3, 8.769, 7.275], [5.095, 10.427, 5.128], [1.314, 1.278, 2.327], [2.85, 6.158, 8.536], [0.84, 4.278, 7.202], [6.217, 2.555, 0.885], [8.898, 9.618, 8.906]]}}, "run_times": ["r²SCAN response to a field in our DFT code, 4 runs (100 atoms): 27 to 28 s each on one H100."]}